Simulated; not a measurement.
{"formula": "Sc4ZnC2Sb", "space_group": "P-6m2", "property": "Mössbauer parameters", "of": {"nucleus": "121Sb"}, "method": {"name": "r²SCAN", "program": "dft", "known_error": "In our tests its isomer shifts missed 16 measured ones by 0.5 mm/s on average, and its quadrupole couplings missed 83 measured ones of various elements, three of them Sb's, by 10% in the median."}, "notes": ["The parameters are for atoms at rest. Velocities are for the γ ray of 37.13 keV. The coupling is eQVzz, for the ground level's tabulated quadrupole moment Q of −543 mb (Stone, IAEA, INDC(NDS)-0833, 2021).", "The hyperfine field rests on the calculated magnetic order, leaves out its orbital and dipolar parts, and isn't given as a value. At Sb in Pd₂MnSb it was 15% too large (Phys. Rev. C 13, OSTI 7362589).", "The isomer shift is against InSb, from the density at the nucleus by a straight line that is fitted to the measured shifts of 16 sites. In our tests that line put InSb itself at +0.47 mm/s, and not at zero. How well it ranks similar crystals hasn't been tested.", "Spin–orbit coupling is left out, which can move the gradients at and beside Sb. In our tests it moved some heavy elements' by next to nothing, and Bi's in Bi₂Se₃ by over half.", "The gradients are those of the magnetic state, whose order, uneven filling of the orbitals or slight distortion can give a site a gradient or an asymmetry that the structure's symmetry forbids.", "The remaining notes are on the crystal's structure and ground state.", "r²SCAN can give a metal moments that are too large, or that the real one lacks, and can choose the wrong order."], "caution": "The crystal's structure or ground state is in some doubt; see the notes after the results.", "values": {"sites": {"Sb": {"isomer_shift_mm_per_s": -0.68, "quadrupole_coupling_mm_per_s": 15.12, "Vzz_1e21_V_per_m2": -34.5, "asymmetry": 0, "Vzz_axis": "along c", "contact_hyperfine_field_T": null}}}, "structure": {"cell": {"a": 3.384, "c": 14.125}, "sites": [["Sc", "2g", 0, 0, 0.3312], ["Sc", "2h", "1/3", "2/3", 0.1605], ["Zn", "1a", 0, 0, 0], ["C", "2i", "2/3", "1/3", 0.2474], ["Sb", "1d", "1/3", "2/3", 0.5]], "relaxed_in": "r²SCAN", "starting_structure": "a calculated one from the Open Quantum Materials Database"}, "ground_state": {"method": "r²SCAN", "program": "dft", "energy_above_hull_meV_per_atom": 99, "magnetic_order": "ferromagnetic", "kind_of_order_is_decided_in_this_method": false}, "notes_on_the_results": {"notes": ["At Sb the calculation gives a contact hyperfine field of +0.4 T, counted as positive along the crystal's net spin moment.", "By Löwdin's projections, Sb's valence shell holds 1.69 s and 3.68 p electrons, of which the p orbital along the axis of Vzz holds 1.47 electrons, and the two across it 1.10 each on average. These counts move charge from anions to cations, so they compare only between sites with like neighbours, and to about 0.03 electron. In our tests such counts followed large changes of a gradient, but not always those of about 10%. In a few test crystals an s electron was worth about −19 mm/s of shift, and a p electron +1.", "The remaining notes are on the crystal's structure and ground state.", "The magnetic order is undecided, since the lowest states are too close to rank with confidence."]}, "run_times": {"this_property": ["r²SCAN single point with electric field gradients, 2 runs (8 atoms, spin-polarised): 19 s (1,805 k-points) and 51 s (3,456 k-points) on 16 vCPUs (AMD EPYC).", "r²SCAN single point (8 atoms, 900 k-points, spin-polarised): 2.5 min on 4 vCPUs (Intel Xeon).", "Together these used 29 vCPU-minutes."]}}